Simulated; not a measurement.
{"formula": "V2RhIr", "space_group": "Amm2", "property": "optical response and colour of a metal", "method": {"name": "r²SCAN", "program": "dft", "known_error": "In our tests on 21 metals, its reflectance near 633 nm missed the measured one by 4 percentage points in the median, but by 19 to 28 in copper, TiN and AuAl₂, and in an earlier test by 38 in VN."}, "notes": ["The spectrum is that of independent particles, without local fields or spin–orbit coupling. The free electrons' damping isn't calculated, but taken as 0.1 eV. The transitions between bands are smeared by 0.1 eV, and their lifetimes, which would smooth peaks and dips, are left out.", "A reflectance is a flat surface's at normal incidence, and the colour is that of its mirror reflection in daylight. They and ε are means over polarisations. The film is free-standing and has that mean ε, and the sunlight is AM1.5G. The sphere is far smaller than the wavelength, and a value for a range is a mean over photon energy.", "These are the figures of the magnetic order that is given, and can change much with that order. The plasma energy and colour can be far off if the moments are false.", "The lowest plasmon is taken as the first energy at which ε₁ rises through zero with an ε₂ under 2, or under 5 if that zero is sharp. The strongest peak of energy loss can lie far higher. Over 8 eV ε₁ often grazes zero, so the plasmon can be many eV wide, and another zero could have counted. Its energy hasn't been tested against measurement."], "caution": "The crystal's structure or ground state is in some doubt; see the notes after the results.", "values": {"unscreened_plasma_energy_of_free_electrons_eV": 3.41, "least_unscreened_plasma_energy_over_polarisations_eV": 2.87, "polarisation_of_plasmon_and_onset": "along a", "lowest_plasmon_eV": 11.01, "interband_onset_eV": null, "reflectance_percent": {"450 nm": 62, "550 nm": 62, "633 nm": 62, "650 nm": 62}, "permittivity_at_633_nm": {"ε1": 15, "ε2": 44}, "interband_ε2": {"0.5 eV": 22, "0.75 eV": 32, "1 eV": 42, "1.25 eV": 42, "1.5 eV": 43, "2 eV": 43, "3 eV": 36, "5 eV": 12}, "colour_CIELAB": {"L*": 83, "a*": 1, "b*": 0, "C*": 1}, "sunlight_absorbed_by_an_opaque_piece_percent": 38, "daylight_through_a_10_nm_film_percent": 9, "width_of_hyperbolic_range_eV": 0.0, "absorption_of_a_small_sphere_in_water_um2_per_um3": {"400 to 700 nm": 6.5, "700 to 1350 nm": 2.2}, "mean_interband_ε2_from_800_to_2500_nm": 38}, "structure": {"cell": {"a": 2.802, "b": 5.744, "c": 6.715}, "sites": [["V", "4d", 0, 0.2046, 0], ["Rh", "2b", 0.5, 0, 0.2846], ["Ir", "2b", 0.5, 0, 0.7178]], "relaxed_in": "r²SCAN", "starting_structure": "a calculated one from the Open Quantum Materials Database"}, "ground_state": {"method": "r²SCAN", "program": "dft", "energy_above_hull_meV_per_atom": 0, "magnetic_order": "antiferromagnetic", "kind_of_order_is_decided_in_this_method": false}, "notes_on_the_results": {"notes": ["The free electrons' plasma energy is 3.41 eV (4.2 along a, 3.0 along b and 2.9 along c). The plasmon is given for light polarised along a, where the crystal conducts best. That polarisation's ε₁ first rises through zero at 0.51 eV, but with an ε₂ of 35 that is too damped to count as a plasmon. The lowest zero that is sharp, or has little loss, is the plasmon at 11.01 eV.", "Up to 8 eV, the mean ε₂ of the transitions between bands has a local peak of 45 at 1.4 eV. For light polarised along a, the ε₂ of the transitions between bands is already over 1 at 0.3 eV, the lowest energy that is looked at, so no onset is given. A clear window, in which it stays under 1 just above the plasmon, is looked for only where the plasmon lies under 5 eV.", "The absorption of a small sphere of it in water has no strong, clear peak between 0.5 and 5 eV, but rises to 36 μm² per μm³ by 5 eV. The sphere's plasmon needs ε₁ near −3.5 and a small ε₂.", "From 2.85 eV to 3.07 eV, ε₁ is negative for one polarisation and positive for another, and that is the widest of several such stretches. But to count as hyperbolic it has to be larger in size than ε₂ in both, and no such range is 0.05 eV wide. Within that stretch it comes nearest at 2.92 eV, where ε is −1.9 + 34i along a, −3.0 + 47i along b and 1.9 + 30i along c.", "The remaining notes are on the crystal's structure and ground state.", "The magnetic order is undecided, since the lowest states are too close to rank with confidence. DFT often gives a metal weak moments that the real one lacks, so this one's may not be real."]}, "run_times": {"this_property": ["r²SCAN single point with independent-particle optics (4 atoms, 4,056 k-points, 2,028-point k-mesh for the optics, 69 bands, k·p interpolation between the k-points, spin-polarised): 90 s on 16 vCPUs (AMD EPYC)."]}}